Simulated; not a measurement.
{"formula": "PtSeO3", "space_group": "C2/m", "property": "refractive index and optical absorption", "method": {"name": "r²SCAN+rVV10 by independent particles, moved to HSE06's gap, without excitons, local fields, phonons or spin–orbit coupling", "program": "dft", "known_error": "In our tests on 54 crystals with direct gaps over 1.2 eV, it missed the refractive index measured below the gap by 3% on average, while Abbe numbers were about a quarter too high, and absorption near the edge was often only half the measured."}, "notes": ["The onsets share the error of HSE06's gap. We have no test on such crystals, and in our tests on nine compounds of Pd, Pt or Ir without moments, none an oxide, fluoride or chloride, HSE06 missed the measured gap by 0.3 eV on average, either way.", "The remaining notes are on the crystal's structure and ground state.", "With spin–orbit coupling a gap in r²SCAN+rVV10 is usually too narrow, so it needn't be nearer the real one than the gap without."], "caution": "Some of these results are doubtful; see the notes after them.", "structure": {"cell": {"a": 6.775, "b": 6.977, "c": 6.96, "beta": 117.62}, "sites": [["Pt", "4e", 0.25, 0.25, 0], ["Se", "4i", 0.1756, 0, 0.3633], ["O", "4i", 0.1055, 0, 0.8616], ["O", "8j", 0.2234, 0.3054, 0.7057]], "relaxed_in": "r²SCAN+rVV10", "starting_structure": "a calculated one from the Alexandria database"}, "values": {"refractive_index_at_long_wavelengths": 2.22, "electronic_permittivity": 4.94, "refractive_index_at_589_nm": 2.32, "refractive_index_at_589_nm_by_polarisation": {"nearly perpendicular to the ab plane": 2.19, "at 8° from a": 2.3, "along b": 2.47}, "birefringence_at_long_wavelengths": 0.226, "birefringence_at_589_nm": 0.288, "abbe_number": null, "onset_of_direct_absorption_at_1_per_μm_eV": 2.89, "onset_above_band_gap_eV": 0.79, "onset_of_direct_absorption_at_10_per_μm_eV": 3.52, "direct_absorption_at_589_nm_per_μm": 0, "efficiency_of_an_ideal_solar_cell_0.5_μm_thick_by_direct_absorption_percent": 5.3}, "ground_state": {"method": "r²SCAN+rVV10", "program": "dft", "energy_above_hull_meV_per_atom": 95, "magnetic_order": "none"}, "notes_on_the_results": {"notes": ["Every transition is moved up by 1.14 eV, which makes the least direct gap 2.14 eV, as in HSE06. The band gap in HSE06 is 2.10 eV, and without phonons nothing is absorbed between the two.", "The transition across r²SCAN+rVV10's least direct gap, at Γ, is forbidden or nearly so: its Kane energy 2|p|²/m is under 0.01 eV. No transition at that point up to 3.0 eV higher has a mean Kane energy of 1 eV.", "Direct absorption that is under 1 per μm, but can still matter in a thick piece, begins at the least direct gap of 2.14 eV.", "Some polarisation reaches 1 per μm at 2.80 eV, and at 3.46 eV all of them do, a spread of 0.66 eV. The first polarisation lies along b and the last nearly perpendicular to the ab plane, 90° apart.", "Up to 9 eV, the mean ε₂, smoothed by 0.1 eV, has peaks of 3.4 at 4.7 eV and 6.1 at 6.6 eV.", "The mean index rises by 0.0929 from 656 to 486 nm, for an Abbe number of 14.3, which doesn't count, since the crystal absorbs at or near those wavelengths.", "Sunlight (AM1.5G) offers 12.6 mA/cm² above the band gap of 2.10 eV, of which a film 500 nm thick on a mirror, with no reflection at its front, absorbs 3.3. With only the radiative loss of a perfect absorber with that gap, a film's efficiency would be 5.3%. That is as uncertain as the absorption near the edge.", "The shift exceeds the gap that it corrects, so the strength of the absorption near the edge is uncertain. Local fields would lower the index and the absorption most for light polarised perpendicular to its layers. In our tests on four layered semiconductors, that index less the one within the layers was 0.2 to 0.6 too high, so a large birefringence may be half the real one, and a small one many times too small or of the wrong sign. If p, d or f levels of Pt form a band edge, spin–orbit coupling mixes them, which can brighten a weak or forbidden transition, though not one that parity forbids, and can shrink the spread between polarisations.", "Spin–orbit coupling, which is left out, narrows the least direct gap by 0.11 eV, and may move the onsets by as much. The absorption at 589 nm could then be much stronger.", "The remaining notes are on the crystal's structure and ground state.", "Another structure of this formula, one built by analogy with a form of PdSeO₃, in space group P2_1/m, lies 16 meV per atom below the crystal.", "In our tests on compounds of Rh, Ir, Pd, Pt or Au with oxygen or a halogen, so narrow a gap in r²SCAN+rVV10 was typically 45 to 65% narrower than HSE06's, which may itself be too wide."]}, "run_times": {"this_property": ["HSE06 single point with band energies (10 atoms, 128 k-points, bands at 2 k-points): 24 s on 16 vCPUs (AMD EPYC).", "r²SCAN+rVV10 single point with independent-particle optics (10 atoms, 243 k-points, 94 bands, k·p interpolation between the k-points): 52 s on 4 vCPUs (Intel Xeon).", "r²SCAN+rVV10 single point with independent-particle optics (10 atoms, 243 k-points, 1 k-point for the optics, 24 empty bands): 28 s on 4 vCPUs (AMD EPYC).", "Together these used 12 vCPU-minutes."]}}